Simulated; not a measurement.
{"formula": "GaAl3N4", "space_group": "Cm", "property": "self-trapping of a carrier as a small polaron", "of": {"carrier": "hole"}, "method": {"name": "r²SCAN supercell at one k-point, searched from several distortions in PBEsol, with the carrier's self-interaction avoided by taking its energy from an orbital of the distorted, neutral cell and its forces from a run with a twentieth of it, and corrected for the cell's size", "program": "VASP 6.6.1, with our DFT code for the permittivities, and pydefect 0.10.1 for the correction", "known_error": "In 34 cases in oxides and halides, of which only three were free holes, it agreed with measurement on whether a carrier traps itself."}, "notes": ["A starting distortion around a single atom was calculated for N, and for no other element. A lower state may have been missed, since the starting structures covered three of the four sites of N.", "Only a few of the crystal's bonds and sites were distorted, so a trap elsewhere isn't ruled out.", "The remaining notes are on the crystal's structure and ground state.", "The gap in r²SCAN is typically 20 to 30% too narrow, by our tests."], "caution": "Some of these results are doubtful; see the notes after them.", "structure": {"cell": {"a": 11.437, "b": 3.125, "c": 5.41, "beta": 118.23}, "sites": [["Ga", "2a", 0, 0, 0], ["Al", "2a", 0.2479, 0, 0.5825], ["Al", "2a", 0.4992, 0, 0.4999], ["Al", "2a", 0.7503, 0, 0.0836], ["N", "2a", 0.1937, 0, 0.1936], ["N", "2a", 0.4357, 0, 0.7633], ["N", "2a", 0.6886, 0, 0.6899], ["N", "2a", 0.9389, 0, 0.2791]], "relaxed_in": "r²SCAN", "starting_structure": "an ordered model of a disordered alloy, made by putting other elements into a structure from the Materials Project or the Crystallography Open Database and relaxing it with the learned potential PET-OMat"}, "values": {"trapping_energy_eV": 0.0}, "ground_state": {"method": "r²SCAN", "program": "our DFT code", "energy_above_hull_meV_per_atom": 5, "magnetic_order": "none"}, "notes_on_the_results": {"notes": ["The supercell has 64 atoms, and its images lie 9.7 Å apart. In that cell, at one mean-value k-point, away from Γ, VASP relaxed three starting distortions with PBEsol, in which none bound the hole, and then the likeliest that hadn't stayed localised with r²SCAN. In r²SCAN, at that k-point, the undistorted cell's highest filled orbital is 83% on N and 15% on Ga, counting only what lies within spheres about the atoms.", "No self-trapped hole was found. Held on a single N (one with 4 Al neighbours), it costs 0.4 eV more than a free one in PBEsol. From the likeliest other starting structure it spread too far to count as localised in both functionals, even when the forces that it exerts on the atoms were artificially increased. So the trapping energy is given as 0. A large polaron, wider than the cell, isn't ruled out.", "Another form of this crystal is 3 meV per atom lower, so this one may be unstable to a distortion that this supercell can't hold."]}, "run_times": {"this_property": ["Our DFT code, r²SCAN single point (8 atoms, 120 k-points): 4 s on 4 vCPUs (Intel Xeon 6975P-C).", "Our DFT code, r²SCAN DFPT Γ-point phonons, permittivity and Born charges with their ground state (8 atoms, 120 k-points, further k-points of its own for the field's response): 43 s on 4 vCPUs (Intel Xeon Platinum 8488C).", "pydefect, finite-size charge corrections, 4 runs: 2 to 3 s each on 4 vCPUs (AMD EPYC), summing to 9 s."]}}